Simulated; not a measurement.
{"material": "amorphous Al₀.₇Nb₀.₃O₁.₈ on monolayer WS₂", "family": "amorphous insulators on monolayer channels", "design": {"channel": "WS2", "host": "Al", "guest": "Nb", "share": 0.3, "nitrogen": 0}, "what": "one periodic stack of amorphous Al₀.₇Nb₀.₃O₁.₈ and monolayer WS₂, with two interfaces", "formula": "Al31Nb13W12H8O83S24", "method": "A stack is periodic, with one perfect trigonal prismatic sheet of 12 formula units between the two faces of a film of the insulator. The film was melted and quenched alone by the learned potential PET-MAD, with every mass set to 25 u, and four hydrogens on each face, which extra anions balance (two H₂O in an oxide). Restraints kept it within 21 Å, the anions apart, and each hydrogen on an anion near its face. That potential, with D3's dispersion, laid the sheet on the film and set the stack's height. Then r²SCAN+rVV10 relaxed its atoms for up to about eight steps at Γ, and r²SCAN at one other k-point lined up the sheet and the film's middle by the potentials at their atoms. The insulator's edges are medians over 6 cells of the glass alone, which PET-MAD quenched and r²SCAN relaxed. They are from PBE0 with 1/ε∞ of exact exchange, in one snapshot of PET-MAD's zero-point and 300 K vibrations. The sheet is cut from the 2H crystal, as r²SCAN+rVV10 relaxes that. Its edges are the free sheet's in HSE06, each moved as spin–orbit coupling moves r²SCAN's. The code is our DFT code, but for the crystal, the spin–orbit shifts and the glass's ε∞, which are VASP's.", "check_against_measurements": {"summary": "This method failed its check, against 20 barriers for holes by photoemission on MoS₂ and WS₂ of one or more layers. A change of insulator was 1.31 eV off (root mean square), where 0.5 was allowed and predicting no change gives 1.28. The values were 1.0 eV off, and the worst, one each of TiO₂ and ZnO, 2.5 eV. Three changes of channel on silica were 0.95 eV off, against 0.57. Six conduction edges by internal photoemission were from 0.4 eV too low to 1.4 eV too high. These figures are from before hydrogen was tethered to the anions in the melt. The channel's gap, which the barrier for electrons subtracts, is unchecked, as are the density, the permittivity and the bonds.", "properties": {}}, "caveats": ["The barriers rest on the dipoles of the film's faces, which the potential and the assumed amount of hydrogen set, and the standard errors leave that out. The potential feels no long-range field, and nothing keeps a film unpolarised. So a stack's barriers are for the film's middle, between faces whose own can differ by 2 eV. An insulator that is grown on a sheet may meet it quite differently, and its screening of the sheet's gap isn't included.", "A stack has a gap if r²SCAN gives it over 0.3 eV at its one k-point. The others are averaged in, and the mean is unsound if they are the majority.", "By our own rule, a cell is partly crystallised if its cations' strongest Bragg peak is over half a perfect crystal's. Glassy ones have 0.15 to 0.4 of it, and some lie between.", "The hybrid's gaps of these glasses can miss those of real films by about 2 eV either way. Silica's is 9.9 eV against a measured 8.9 (Afanas'ev and Stesmans, 2000).", "The quick quench leaves defects in some films, such as molecules of water, or silicon with under four anions."], "against_photoemission": "This very pair wasn't compared. In the check's Al₂O₃ on monolayer WS₂, the barrier for holes is 0.32 eV above one group's measured value. This design may miss by another amount.", "this_stack": {"electron_barrier_ev": 0.52, "hole_barrier_ev": 3.384, "r2scan_gap_at_one_k_point_ev": 1.397}, "mean_of_all_stacks": {"electron_barrier_ev": 0.764, "hole_barrier_ev": 3.139, "percent_with_a_gap": 100.0}, "partly_crystallised": false, "strongest_bragg_peak_of_the_cations": 0.172, "closest_pair_across_without_hydrogen": {"atoms": "S–O", "angstrom": 2.86}, "hydrogens_on_no_anion": 0, "quench_ps": 13.8, "structure_from_learned_potential": {"lattice_angstrom": [[10.97, 0.0, 0.0], [-5.485, 9.5, 0.0], [0.0, 0.0, 24.843]], "sites_fractional": [["W", 0.1948, 0.6772, 0.0702], ["S", 0.8631, 0.3442, 0.0083], ["S", 0.8605, 0.3437, 0.1331], ["W", 0.3608, 0.0104, 0.0702], ["S", 0.0271, 0.6764, 0.0074], ["S", 0.0274, 0.6765, 0.133], ["W", 0.1933, 0.1761, 0.0707], ["S", 0.8609, 0.843, 0.0071], ["S", 0.8602, 0.8435, 0.1331], ["W", 0.3608, 0.5104, 0.0704], ["S", 0.0276, 0.1773, 0.0075], ["S", 0.0261, 0.1755, 0.1336], ["W", 0.5275, 0.8428, 0.0691], ["S", 0.1935, 0.5097, 0.0076], ["S", 0.1942, 0.5113, 0.1335], ["W", 0.5275, 0.3437, 0.0706], ["S", 0.1938, 0.0103, 0.0076], ["S", 0.1946, 0.0098, 0.1334], ["W", 0.6937, 0.6765, 0.07], ["S", 0.3603, 0.343, 0.0079], ["S", 0.3607, 0.3436, 0.1334], ["W", 0.8612, 0.0098, 0.0699], ["S", 0.5272, 0.6754, 0.0066], ["S", 0.5276, 0.6778, 0.1328], ["W", 0.6942, 0.1778, 0.07], ["S", 0.3601, 0.8439, 0.0067], ["S", 0.363, 0.8446, 0.132], ["W", 0.8602, 0.5099, 0.0705], ["S", 0.5272, 0.1774, 0.0075], ["S", 0.5278, 0.1772, 0.1332], ["W", 0.0274, 0.8436, 0.0704], ["S", 0.6939, 0.5092, 0.0075], ["S", 0.694, 0.5103, 0.1333], ["W", 0.0279, 0.3431, 0.0711], ["S", 0.6952, 0.0115, 0.0067], ["S", 0.6934, 0.0103, 0.1318], ["Nb", 0.6742, 0.2193, 0.8482], ["O", 0.3545, 0.5351, 0.4183], ["O", 0.9101, 0.0145, 0.5502], ["O", 0.4703, 0.9318, 0.3036], ["Nb", 0.7679, 0.8311, 0.7119], ["Al", 0.4378, 0.3523, 0.694], ["O", 0.3329, 0.4728, 0.5983], ["O", 0.9712, 0.2907, 0.2439], ["Al", 0.3079, 0.3608, 0.431], ["O", 0.9251, 0.5222, 0.5307], ["Al", 0.4406, 0.3189, 0.8158], ["Al", 0.1388, 0.8887, 0.5277], ["Nb", 0.7933, 0.7832, 0.5153], ["O", 0.9812, 0.3101, 0.5192], ["Al", 0.7502, 0.3944, 0.3141], ["Al", 0.2054, 0.3618, 0.7604], ["O", 0.0958, 0.7314, 0.6573], ["Nb", 0.3406, 0.3058, 0.5711], ["Al", 0.3366, 0.0521, 0.7588], ["O", 0.2791, 0.9651, 0.4832], ["O", 0.1042, 0.1771, 0.7424], ["Al", 0.3124, 0.744, 0.5447], ["O", 0.2344, 0.2228, 0.3852], ["Al", 0.1413, 0.4251, 0.5709], ["O", 0.932, 0.4682, 0.3268], ["O", 0.8886, 0.5297, 0.7319], ["O", 0.6467, 0.2281, 0.3467], ["O", 0.5577, 0.4858, 0.832], ["O", 0.6007, 0.1917, 0.5756], ["Nb", 0.2657, 0.8994, 0.6306], ["O", 0.4876, 0.4066, 0.4315], ["Al", 0.2737, 0.9159, 0.4153], ["Nb", 0.6317, 0.893, 0.3257], ["O", 0.4703, 0.7233, 0.2772], ["Nb", 0.3124, 0.7369, 0.7925], ["O", 0.7045, 0.797, 0.858], ["O", 0.3466, 0.4438, 0.7106], ["O", 0.1545, 0.9304, 0.3702], ["O", 0.5487, 0.454, 0.5606], ["Al", 0.2635, 0.6105, 0.4491], ["Al", 0.6289, 0.1851, 0.4206], ["O", 0.064, 0.4749, 0.619], ["O", 0.4371, 0.0624, 0.3958], ["Al", 0.7969, 0.9641, 0.8339], ["O", 0.2194, 0.5624, 0.5214], ["O", 0.6919, 0.8613, 0.4868], ["O", 0.0542, 0.0723, 0.2855], ["O", 0.9838, 0.8536, 0.498], ["O", 0.7567, 0.7282, 0.5884], ["O", 0.5904, 0.7468, 0.6675], ["O", 0.7635, 0.9773, 0.2547], ["O", 0.0413, 0.2861, 0.3389], ["O", 0.1105, 0.2395, 0.5896], ["Al", 0.9343, 0.1376, 0.2809], ["O", 0.9345, 0.5851, 0.4201], ["O", 0.9503, 0.8239, 0.7298], ["O", 0.1781, 0.0181, 0.7903], ["O", 0.6928, 0.5021, 0.3446], ["O", 0.3451, 0.7216, 0.6134], ["O", 0.2325, 0.9931, 0.6954], ["O", 0.6834, 0.0374, 0.8584], ["Al", 0.0698, 0.5879, 0.3743], ["O", 0.4009, 0.935, 0.5672], ["O", 0.6813, 0.6817, 0.7554], ["Al", 0.0459, 0.4149, 0.2956], ["O", 0.4228, 0.2309, 0.5196], ["O", 0.1157, 0.6874, 0.7735], ["O", 0.4513, 0.987, 0.6672], ["O", 0.4026, 0.7753, 0.4826], ["Al", 0.684, 0.5521, 0.607], ["O", 0.4281, 0.2447, 0.7473], ["O", 0.7829, 0.089, 0.6292], ["Nb", 0.1956, 0.0921, 0.3319], ["O", 0.8154, 0.3194, 0.7997], ["O", 0.1857, 0.5925, 0.3133], ["Al", 0.9795, 0.4858, 0.7848], ["O", 0.1192, 0.4506, 0.7791], ["Nb", 0.6288, 0.1181, 0.6356], ["O", 0.9696, 0.074, 0.8481], ["Al", 0.4568, 0.0828, 0.5227], ["O", 0.6911, 0.2615, 0.6852], ["O", 0.7154, 0.3614, 0.2462], ["O", 0.2265, 0.2907, 0.4963], ["O", 0.9495, 0.5573, 0.8501], ["O", 0.5776, 0.0666, 0.4793], ["O", 0.1475, 0.7486, 0.5615], ["O", 0.7341, 0.3262, 0.9044], ["O", 0.0819, 0.4739, 0.4268], ["O", 0.7083, 0.6075, 0.4845], ["O", 0.2419, 0.8054, 0.2386], ["O", 0.8314, 0.5338, 0.6241], ["Al", 0.0189, 0.7098, 0.7223], ["O", 0.8129, 0.0619, 0.3402], ["Al", 0.1201, 0.1306, 0.8133], ["Al", 0.3237, 0.7529, 0.2844], ["O", 0.3214, 0.6772, 0.7156], ["O", 0.6829, 0.3434, 0.4633], ["Nb", 0.3946, 0.6254, 0.6616], ["O", 0.363, 0.2477, 0.6363], ["O", 0.9703, 0.1118, 0.4361], ["O", 0.1985, 0.9961, 0.5871], ["O", 0.437, 0.4754, 0.3163], ["O", 0.3897, 0.9292, 0.7795], ["O", 0.612, 0.4719, 0.6724], ["O", 0.3593, 0.1298, 0.2956], ["Nb", 0.9002, 0.4407, 0.4649], ["O", 0.9516, 0.9884, 0.6664], ["Al", 0.7585, 0.4405, 0.6849], ["Al", 0.0836, 0.0112, 0.7167], ["Al", 0.9424, 0.0914, 0.6158], ["O", 0.8179, 0.2463, 0.4242], ["O", 0.5852, 0.9196, 0.3939], ["Nb", 0.5599, 0.544, 0.3675], ["Al", 0.4792, 0.091, 0.3262], ["O", 0.4905, 0.1929, 0.8365], ["O", 0.4454, 0.6832, 0.8074], ["Al", 0.5847, 0.4166, 0.4904], ["Al", 0.5694, 0.9054, 0.464], ["Al", 0.0054, 0.5868, 0.5973], ["O", 0.2697, 0.3032, 0.8197], ["Nb", 0.0193, 0.1703, 0.5049], ["O", 0.7731, 0.9565, 0.76], ["O", 0.2252, 0.7357, 0.4057], ["Al", 0.5917, 0.6533, 0.8202], ["O", 0.6554, 0.7448, 0.3509], ["Al", 0.9178, 0.1939, 0.3876], ["O", 0.2505, 0.7167, 0.8668], ["H", 0.7747, 0.3319, 0.2286], ["H", 0.1485, 0.7411, 0.2263], ["H", 0.4558, 0.6283, 0.2828], ["H", 0.7368, 0.9446, 0.2183], ["H", 0.8741, 0.5059, 0.8764], ["H", 0.0203, 0.6492, 0.8625], ["H", 0.2707, 0.6643, 0.8929], ["H", 0.6138, 0.9609, 0.8802]]}, "structure_after_r2scan": {"lattice_angstrom": [[10.97, 0.0, 0.0], [-5.485, 9.5, 0.0], [0.0, 0.0, 24.843]], "sites_fractional": [["W", 0.2284, 0.6591, 0.0611], ["S", 0.8971, 0.3257, 0.9984], ["S", 0.8938, 0.3259, 0.1243], ["W", 0.3946, 0.992, 0.061], ["S", 0.0613, 0.6588, 0.9978], ["S", 0.0606, 0.6584, 0.1237], ["W", 0.2282, 0.159, 0.0612], ["S", 0.8951, 0.826, 0.9975], ["S", 0.8951, 0.826, 0.1241], ["W", 0.3951, 0.4925, 0.0612], ["S", 0.0624, 0.1601, 0.998], ["S", 0.0614, 0.1584, 0.1247], ["W", 0.561, 0.8247, 0.0604], ["S", 0.228, 0.4919, 0.9981], ["S", 0.2287, 0.493, 0.1247], ["W", 0.5616, 0.326, 0.0608], ["S", 0.2281, 0.9926, 0.9977], ["S", 0.2283, 0.9922, 0.1244], ["W", 0.7282, 0.6595, 0.0609], ["S", 0.3945, 0.3257, 0.9979], ["S", 0.3953, 0.3257, 0.1243], ["W", 0.8959, 0.9927, 0.0607], ["S", 0.561, 0.6581, 0.9974], ["S", 0.5618, 0.6595, 0.1242], ["W", 0.7282, 0.1598, 0.0608], ["S", 0.3946, 0.8254, 0.9975], ["S", 0.3959, 0.8257, 0.1239], ["W", 0.8939, 0.4918, 0.0607], ["S", 0.5605, 0.1581, 0.9978], ["S", 0.5614, 0.1591, 0.1241], ["W", 0.0615, 0.8261, 0.0609], ["S", 0.7277, 0.4936, 0.9979], ["S", 0.7278, 0.4927, 0.1241], ["W", 0.0617, 0.3256, 0.0618], ["S", 0.7284, 0.9925, 0.9976], ["S", 0.7279, 0.992, 0.1232], ["Nb", 0.6697, 0.2279, 0.8519], ["O", 0.3437, 0.541, 0.4207], ["O", 0.9004, 0.0184, 0.5527], ["O", 0.4575, 0.9355, 0.3054], ["Nb", 0.7545, 0.8342, 0.7153], ["Al", 0.4298, 0.3573, 0.6981], ["O", 0.3225, 0.4771, 0.6005], ["O", 0.9616, 0.2977, 0.2462], ["Al", 0.297, 0.3666, 0.4329], ["O", 0.9128, 0.5252, 0.5336], ["Al", 0.4309, 0.3242, 0.8211], ["Al", 0.128, 0.8935, 0.5295], ["Nb", 0.7819, 0.789, 0.5174], ["O", 0.9704, 0.3144, 0.5216], ["Al", 0.7405, 0.399, 0.3158], ["Al", 0.1932, 0.3612, 0.7623], ["O", 0.0864, 0.7356, 0.6605], ["Nb", 0.329, 0.3071, 0.5742], ["Al", 0.3237, 0.0561, 0.7587], ["O", 0.2682, 0.9694, 0.4851], ["O", 0.0918, 0.1777, 0.7444], ["Al", 0.3026, 0.7483, 0.5472], ["O", 0.2232, 0.2273, 0.3878], ["Al", 0.1314, 0.4292, 0.5732], ["O", 0.9218, 0.4733, 0.3297], ["O", 0.8795, 0.535, 0.7356], ["O", 0.6353, 0.2331, 0.3486], ["O", 0.5394, 0.4937, 0.8358], ["O", 0.5904, 0.1961, 0.5772], ["Nb", 0.2546, 0.9027, 0.6327], ["O", 0.4761, 0.4117, 0.434], ["Al", 0.2618, 0.9208, 0.4168], ["Nb", 0.621, 0.8984, 0.3268], ["O", 0.4622, 0.7289, 0.2781], ["Nb", 0.3068, 0.7501, 0.7948], ["O", 0.6968, 0.8041, 0.8623], ["O", 0.336, 0.4465, 0.7134], ["O", 0.1412, 0.9343, 0.3725], ["O", 0.537, 0.4569, 0.5632], ["Al", 0.2524, 0.6157, 0.4514], ["Al", 0.6173, 0.1899, 0.4221], ["O", 0.0557, 0.4809, 0.6214], ["O", 0.4252, 0.0667, 0.3973], ["Al", 0.7856, 0.9701, 0.8378], ["O", 0.2083, 0.5671, 0.5239], ["O", 0.681, 0.8681, 0.4893], ["O", 0.0419, 0.0772, 0.2883], ["O", 0.9725, 0.8584, 0.5003], ["O", 0.7455, 0.7319, 0.5901], ["O", 0.5763, 0.7461, 0.6704], ["O", 0.7507, 0.9862, 0.2562], ["O", 0.0316, 0.2941, 0.3416], ["O", 0.0987, 0.2429, 0.5923], ["Al", 0.9229, 0.144, 0.2827], ["O", 0.9231, 0.5898, 0.4228], ["O", 0.9384, 0.8267, 0.7319], ["O", 0.1658, 0.019, 0.7911], ["O", 0.6818, 0.5057, 0.3467], ["O", 0.3332, 0.7272, 0.6164], ["O", 0.2203, 0.9991, 0.696], ["O", 0.6787, 0.0473, 0.864], ["Al", 0.0596, 0.5943, 0.3765], ["O", 0.39, 0.9392, 0.5693], ["O", 0.6723, 0.6865, 0.7595], ["Al", 0.0366, 0.422, 0.2975], ["O", 0.41, 0.2331, 0.5226], ["O", 0.1109, 0.6936, 0.7756], ["O", 0.4387, 0.9934, 0.6694], ["O", 0.393, 0.7797, 0.4852], ["Al", 0.6732, 0.5564, 0.6095], ["O", 0.4204, 0.2489, 0.7516], ["O", 0.7688, 0.0906, 0.6308], ["Nb", 0.1833, 0.0968, 0.3343], ["O", 0.7993, 0.319, 0.799], ["O", 0.1759, 0.6015, 0.3151], ["Al", 0.9688, 0.4844, 0.7875], ["O", 0.1038, 0.4463, 0.7784], ["Nb", 0.6172, 0.1233, 0.6375], ["O", 0.9593, 0.0782, 0.8503], ["Al", 0.4458, 0.0863, 0.5245], ["O", 0.6814, 0.2677, 0.6865], ["O", 0.7075, 0.3654, 0.2481], ["O", 0.2162, 0.2973, 0.4991], ["O", 0.9659, 0.5463, 0.8564], ["O", 0.5662, 0.0713, 0.4809], ["O", 0.1364, 0.7536, 0.564], ["O", 0.7523, 0.3408, 0.9054], ["O", 0.0705, 0.4791, 0.4292], ["O", 0.6965, 0.6131, 0.4871], ["O", 0.2404, 0.8046, 0.2331], ["O", 0.8225, 0.5412, 0.6274], ["Al", 0.0097, 0.7143, 0.726], ["O", 0.8028, 0.0679, 0.3421], ["Al", 0.1089, 0.1311, 0.8158], ["Al", 0.3148, 0.7574, 0.2835], ["O", 0.3127, 0.683, 0.7193], ["O", 0.6708, 0.3476, 0.4656], ["Nb", 0.3809, 0.6282, 0.6645], ["O", 0.3546, 0.254, 0.6399], ["O", 0.9584, 0.1176, 0.4385], ["O", 0.1895, 0.002, 0.5888], ["O", 0.4259, 0.4783, 0.3186], ["O", 0.3847, 0.9423, 0.7816], ["O", 0.6026, 0.4766, 0.6753], ["O", 0.347, 0.1348, 0.298], ["Nb", 0.8891, 0.4448, 0.4671], ["O", 0.9377, 0.9911, 0.669], ["Al", 0.75, 0.447, 0.6881], ["Al", 0.0695, 0.0132, 0.7187], ["Al", 0.9295, 0.0941, 0.6182], ["O", 0.8061, 0.2512, 0.4262], ["O", 0.5762, 0.9271, 0.3953], ["Nb", 0.5499, 0.549, 0.3692], ["Al", 0.4679, 0.096, 0.3277], ["O", 0.4892, 0.2104, 0.8457], ["O", 0.4406, 0.7, 0.8109], ["Al", 0.5742, 0.4224, 0.4923], ["Al", 0.5583, 0.9107, 0.465], ["Al", 0.9945, 0.5908, 0.5996], ["O", 0.2575, 0.3035, 0.8216], ["Nb", 0.0091, 0.1749, 0.507], ["O", 0.7602, 0.9603, 0.7633], ["O", 0.2135, 0.7405, 0.4092], ["Al", 0.5826, 0.6631, 0.8244], ["O", 0.6437, 0.7502, 0.3521], ["Al", 0.9069, 0.2001, 0.3894], ["O", 0.2363, 0.7163, 0.8691], ["H", 0.7681, 0.3387, 0.2298], ["H", 0.1455, 0.7427, 0.2216], ["H", 0.4492, 0.6345, 0.2828], ["H", 0.7232, 0.9579, 0.2193], ["H", 0.8982, 0.4814, 0.8835], ["H", 0.059, 0.6157, 0.8713], ["H", 0.2831, 0.6909, 0.8961], ["H", 0.6378, 0.995, 0.897]]}, "definitions": "The barrier for holes is the channel's valence edge less the insulator's, and that for electrons is the insulator's conduction edge less the channel's. By our own rule, the glass's valence edge passes over one filled level for every 20 anions, which in oxides usually puts it 0.2 to 0.7 eV under the highest, and with nitrogen can put it further. Its conduction edge passes over up to as many empty levels that are spread over fewer than ten atoms.", "run_times": ["r²SCAN and HSE06 on the channel in our DFT code, 2 runs (3 to 12 atoms): 22 to 28 s each on 16 vCPUs (AMD EPYC, Intel Xeon).", "melt, quench and vibrations of the glass with PET-MAD, 6 runs (112 atoms): 2,189 to 4,916 s each on 4 vCPUs (AMD EPYC).", "r²SCAN relaxation of the glass in our DFT code, 6 runs (112 atoms): 214 to 673 s each on 16 vCPUs (AMD EPYC, Intel Xeon).", "levels of the glass in our DFT code, once with HSE06 and twice with dielectric-dependent PBE0, 6 runs (112 atoms): 176 to 560 s each on 16 vCPUs (AMD EPYC, Intel Xeon).", "melt and quench of the film with PET-MAD, 16 runs (135 atoms): 810 to 2,739 s each on 4 vCPUs (AMD EPYC, Intel Xeon).", "relaxation of the sheet on the film with PET-MAD and D3, 16 runs (171 atoms): 274 to 690 s each on 4 vCPUs (AMD EPYC, Intel Xeon).", "r²SCAN+rVV10 relaxation of the stack in our DFT code, 16 runs (171 atoms): 51 to 318 s each on 16 vCPUs (AMD EPYC, Intel Xeon)."]}